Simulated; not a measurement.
{"property": "formation energy and charge levels of a defect in a 2D semiconductor or insulator", "host": "monolayer MoSe₂ (2H)", "formula": "MoSe2", "defect": "N on a site of Mo", "symbol": "N_Mo", "series": ["Atoms on a site of Mo, in monolayer MoSe₂, with what is put in changing", "Monolayers with N on the site of a cation, with the host changing"], "method": "Plane-wave PAW DFT in our DFT code, on a free-standing monolayer that repeats only in its plane, with no symmetry and no vibrations. r²SCAN+rVV10 made 99 rough relaxations in a cell of 48 sites at one k-point, from different sites, remade bonds, random moves and net spins, and from the lowest neutral shapes among 120 relaxations in a learned potential. The search had no starts from the learned potential PET-MAD. In 3,051 other cases its starts gave a neutral form over 0.1 eV (4% of a typical gap) below the other first starts' in 1.0%, and such a form of another defect in 2.4%. That test covered only neutral states. r²SCAN+rVV10 relaxed the lowest few at each charge in the main cell of 108 sites at Γ, and HSE06, which has no dispersion here, relaxed the lowest few of those, and each charge's shape at the next. r²SCAN+rVV10 also tried HSE06's lowest. rev-vdW-DF2 relaxed only r²SCAN+rVV10's lowest, or failing that HSE06's. Each of these three functionals has its own lattice, which is held. Forces were brought under 0.025 eV/Å. The charges from −2 to +2 were tried. The screened hybrid is a single point on HSE06's structure. It is r²SCAN with a share of exact exchange that follows the sheet's calculated screening, from 6% at short range to 100% at long range. Spin–orbit coupling is only in the values that name it, which are single points with any moment along the normal. Each listed charge's lowest state in the main cell was tested by our DFT code's search for lower electronic states. A charged cell is corrected to a lone defect by our own form of the dielectric-slab correction (after Komsa and others, Phys. Rev. X 4, 031044), with r²SCAN+rVV10's static polarisabilities and the far atoms' potentials.", "lab_check_and_known_error": "This kind missed its lab check for levels, sites and ionisation energies, and passed it for the type of doping. The levels were measured by tunnelling in Mo and W dichalcogenides on substrates, while these sheets are free, and are themselves uncertain by 0.1 to 0.35 eV. With spin–orbit shifts added, HSE06's one-electron levels missed 21 measured depths by 0.30 eV on average (14% of the gap, against a mark of 10%), mostly by being shallower, and ordered 87% of clearly different pairs rightly. Its charge transition levels missed 12 by 0.29 eV (15%), the screened hybrid's by 0.27 (14%), and both ordered only 55% rightly. HSE06 had the measured type of doping in 24 of 26 cases, and the site, shape or spin in 10 of 14, some of them measured on thicker crystals, and two hosts' ionisation energies missed by 3% on average. Before doubtful measurements were set aside those were 25 of 29, 10 of 15 and, for three hosts, 6%. No formation energy was checked against a measurement. In r²SCAN+rVV10, and mostly in Mo and W dichalcogenides, a cell about twice as large moved formation energies and levels by 0.02 eV on average (under 1% of the mean energy or gap), though a shallow carrier's can move by 0.2. In that functional VASP repeated 49 formation energies to 0.02 eV on average (0.7% of their mean size), and 99 levels to under 0.01 eV (0.3% of the gap). In 59 cases from across this kind, a search with three times the starts found an HSE06 state that was over 0.1 eV lower (4% of a typical gap) at 10 of 195 charges, by up to 0.85 eV, though at none in a Mo or W dichalcogenide.", "definitions": "A defect counts as named while its guests stay near their sites and no other atom leaves its own by most of a bond. Other defects of the same atoms, such as swaps, weren't searched in full. Charge transition levels are thermodynamic, between the lowest shapes and spins found at each charge, and include the weakly screened energy of charging a sheet in vacuum. Of the band gaps, only the screened hybrid's and G₀W₀'s have that energy too, so a level just beyond another method's edge (a negative depth) can be inside a free sheet's gap. The screened hybrid's depths can be a few tenths of an eV too large, as its gap is mostly wider than G₀W₀'s and lacks spin–orbit coupling. A substrate or a dielectric would narrow the gap, and make donors and acceptors shallower. A carrier spreads over the cell if its mean weight on the outer half of the atoms is over 60% of that on all. A charge that is only such a carrier isn't counted, and a method that doesn't hold a charge has no value for its levels. A defect that is positive at mid-gap acts as a donor, and one that is negative as an acceptor, while a neutral one may still be a deep trap. There two charges are given where a level lies within 0.1 eV, and a neutral defect's spread carrier counts as given up. The screening length is 2π times the in-plane polarisability. One-electron levels are Kohn–Sham eigenvalues above that method's valence band, aligned by the far atoms with no charge correction. They're among the ten bands on either side of the last filled one, less those that spread over the cell. Without spin or spin–orbit coupling each holds two electrons. HSE06's solid reservoirs have r²SCAN+rVV10's cells, which are scaled to its own minimum unless they hold layers, chains or molecules. In a limit that is rich in one of the host's elements, the monolayer sets the other's, and no further compound is considered. A method in which the monolayer is unstable against its elements has no such limits. Heights count from the bent sheet, and nearest atoms are in Å from the defect's middle, with z along the normal. Moments are Hirshfeld's. A small v is a vacancy.", "notes": ["N_Mo(+1) has opposed moments in HSE06, which favours them, so it may be a broken-symmetry stand-in for the true spin state. Its largest moment is 0.3 μB there, and 0.0 in r²SCAN+rVV10, where a search found a state only 4 meV lower, probably with moments.", "N_Mo(0) has opposed moments in HSE06, which favours them, so it may be a broken-symmetry stand-in for the true spin state. Its largest moment is 0.4 μB there, and 0.3 in r²SCAN+rVV10.", "N_Mo(-1) is counted, in r²SCAN+rVV10 and the runs that start from it, with another shape. There: One N lies in the sheet's middle plane, in a hollow, with 2 Se at 1.93 Å and 2 Mo at 2.12 and 2.51 Å. A site of Mo is empty, and around it Se–Se is 2.96, 3.25 (×2), 3.26, 3.38 (×2), 3.49 and 3.52 (×2) Å, against 3.30 Å in the perfect sheet.", "N_Mo(-1) has another spin within 0.05 eV in HSE06, so its spin is undecided.", "N_Mo(-1) has opposed moments in HSE06, which favours them, so it may be a broken-symmetry stand-in for the true spin state. Its largest moment is 0.4 μB there, and 0.0 in r²SCAN+rVV10.", "N_Mo(-2) is counted, in r²SCAN+rVV10 and the runs that start from it, with another shape. There: One N lies in the sheet's middle plane, in a hollow, with 2 Se at 1.92 Å and 2 Mo at 2.12 and 2.52 Å. A site of Mo is empty, and around it Se–Se is 2.97, 3.21 (×2), 3.29, 3.37 (×2), 3.46 (×2) and 3.49 Å, against 3.30 Å in the perfect sheet.", "In r²SCAN+rVV10 the level to the charge +2 lies well inside the valence band, and isn't listed.", "In the screened hybrid the charge -2 is stable over less than 0.15 eV, which is within the method's error."], "host_values": {"lattice_constants_Å": {"HSE06": [3.281], "r²SCAN+rVV10": [3.304], "rev-vdW-DF2": [3.304]}, "bonds_in_HSE06_Å": {"Mo–Se": [2.51]}, "band_gap_eV": {"HSE06": 1.98, "screened hybrid": 2.44, "r²SCAN+rVV10": 1.57, "rev-vdW-DF2": 1.49, "r²SCAN+rVV10 with spin–orbit coupling": 1.46, "G₀W₀ from r²SCAN, on HSE06's structure": 2.18}, "valence_band_from_the_vacuum_eV": {"HSE06": -5.72, "screened hybrid": -5.99, "r²SCAN+rVV10": -5.58, "rev-vdW-DF2": -5.53, "r²SCAN+rVV10 with spin–orbit coupling": -5.48}, "static_screening_length_in_r²SCAN+rVV10_Å": 49.5, "carriers_trapped_by_the_perfect_sheet": {"about": "In the same cells and methods, the sheet with no defect was searched for a pair of holes or of electrons that traps itself, from joined atoms and broken bonds, and in HSE06 for a single carrier, from a few distortions. A positive depth means that they are lower trapped than in the band, and a negative one that the state is metastable. No barrier to trapping was calculated, and none of this was checked against a measurement.", "states": [{"carriers": "an electron", "structure_in_HSE06": "No bond is made or broken. The largest moment is 0.53 μB, on Mo.", "transition": "(0/-1)", "below_the_conduction_band_eV": {"HSE06": -0.29, "screened hybrid": -0.07}}]}, "formation_energy_eV_per_formula_unit": {"HSE06": -2.31, "r²SCAN+rVV10": -2.05, "rev-vdW-DF2": -1.85}}, "formation_energy_when_neutral_eV": {"from N₂ gas and bcc Mo": {"HSE06": 7.62, "r²SCAN+rVV10": 7.03, "rev-vdW-DF2": 6.56}, "on the two limits": "They are lower bounds, since a guest's own compounds with the host's elements may form first, which can raise them by several eV.", "Mo-rich, with N from N₂ gas": {"HSE06": 7.62, "r²SCAN+rVV10": 7.03, "rev-vdW-DF2": 6.56}, "Se-rich, with N from N₂ gas": {"HSE06": 5.31, "r²SCAN+rVV10": 4.98, "rev-vdW-DF2": 4.71}}, "charge_with_the_Fermi_level_at_mid_gap": {"HSE06": "0", "screened hybrid": "0", "r²SCAN+rVV10": "0", "rev-vdW-DF2": "0"}, "charges_stable_within_the_gap": {"HSE06": [1, 0, -1], "screened hybrid": [1, 0, -1, -2]}, "charge_transition_levels": [{"transition": "(+1/0)", "from_the_vacuum_eV": {"HSE06": -5.51, "screened hybrid": -5.47, "r²SCAN+rVV10": -5.47, "rev-vdW-DF2": -5.41, "r²SCAN+rVV10 with spin–orbit coupling": -5.46}, "above_the_valence_band_eV": {"HSE06": 0.21, "screened hybrid": 0.51, "r²SCAN+rVV10": 0.11, "rev-vdW-DF2": 0.13, "r²SCAN+rVV10 with spin–orbit coupling": 0.02}, "below_the_conduction_band_eV": {"HSE06": 1.77, "screened hybrid": 1.92, "r²SCAN+rVV10": 1.46, "rev-vdW-DF2": 1.37, "r²SCAN+rVV10 with spin–orbit coupling": 1.44}}, {"transition": "(0/-1)", "caution": "Some of these results are doubtful; see the notes after them.", "from_the_vacuum_eV": {"HSE06": -4.56, "screened hybrid": -4.56, "r²SCAN+rVV10": -4.63, "rev-vdW-DF2": -4.6, "r²SCAN+rVV10 with spin–orbit coupling": -4.63}, "above_the_valence_band_eV": {"HSE06": 1.16, "screened hybrid": 1.42, "r²SCAN+rVV10": 0.95, "rev-vdW-DF2": 0.93, "r²SCAN+rVV10 with spin–orbit coupling": 0.85}, "below_the_conduction_band_eV": {"HSE06": 0.81, "screened hybrid": 1.01, "r²SCAN+rVV10": 0.62, "rev-vdW-DF2": 0.56, "r²SCAN+rVV10 with spin–orbit coupling": 0.61}, "notes_on_the_results": {"caution": ["At the charge -1, r²SCAN+rVV10 has another shape or spin than HSE06, and rev-vdW-DF2 starts from that."]}}, {"transition": "(-1/-2)", "caution": "Some of these results are doubtful; see the notes after them.", "from_the_vacuum_eV": {"HSE06": -3.61, "screened hybrid": -3.64, "r²SCAN+rVV10": -3.66, "rev-vdW-DF2": -3.65, "r²SCAN+rVV10 with spin–orbit coupling": -3.65}, "above_the_valence_band_eV": {"HSE06": 2.11, "screened hybrid": 2.35, "r²SCAN+rVV10": 1.92, "rev-vdW-DF2": 1.89, "r²SCAN+rVV10 with spin–orbit coupling": 1.83}, "below_the_conduction_band_eV": {"HSE06": -0.14, "screened hybrid": 0.09, "r²SCAN+rVV10": -0.35, "rev-vdW-DF2": -0.39, "r²SCAN+rVV10 with spin–orbit coupling": -0.36}, "notes_on_the_results": {"caution": ["In HSE06 and the screened hybrid the perfect sheet's own level for trapped electrons is deeper than this one or within 0.2 eV of it, so in this step the defect holds them little better, if at all. At the charge -1, r²SCAN+rVV10 has another shape or spin than HSE06, and rev-vdW-DF2 starts from that. At the charge -2, r²SCAN+rVV10 has another shape or spin than HSE06, and rev-vdW-DF2 starts from that."]}}], "agreement_of_the_methods": "HSE06, r²SCAN+rVV10 and rev-vdW-DF2 agree on the sign of the formation energy from the elements, and span 1.06 eV, or 14% of the largest. HSE06, screened hybrid, r²SCAN+rVV10 and rev-vdW-DF2 agree on its charge at mid-gap. From the vacuum, the 4 functionals' (+1/0) levels span 0.10 eV, or 5% of HSE06's gap. From the vacuum, the 4 functionals' (0/-1) levels span 0.07 eV, or 4% of HSE06's gap. From the vacuum, the 4 functionals' (-1/-2) levels span 0.05 eV, or 3% of HSE06's gap.", "states": [{"charge": 1, "method": "HSE06", "net_spin_μB": 0, "structure": "One N lies 1.09 Å along the normal from a site of Mo, with 3 Se at 1.91 Å. From it, that site's other neighbours are 3 Se at 3.21 (×2) and 3.25 Å.", "largest_moments_μB": ["Mo 0.35", "Mo 0.33", "Se 0.33", "Mo -0.32", "Mo -0.31", "Se -0.27", "Se -0.23"], "Bader_charges_e": ["N -1.04"], "one_electron_levels_in_the_gap_eV": {"HSE06": ["0.88: up, empty, 53% on Mo, 46% on Se", "0.93: up, empty, 62% on Se, 38% on Mo", "0.78: down, empty, 59% on Mo, 40% on Se", "1.01: down, empty, 56% on Se, 42% on Mo"], "r²SCAN+rVV10 with spin–orbit coupling": ["0.38 (×2): empty", "0.42 (×2): empty"]}, "charge_correction_eV": 0.7, "nearest_atoms": ["N 0.00 0.00 1.12", "Se 0.01 1.82 1.70", "Se 1.58 -0.91 1.70", "Se -1.58 -0.91 1.69", "Se 1.55 -0.87 -1.54", "Se 0.03 1.79 -1.55", "Se -1.59 -0.92 -1.56", "Mo 1.64 -2.83 -0.01", "Mo -1.63 2.83 -0.01", "Mo 3.29 0.02 0.01", "Mo 1.67 2.84 0.01", "Mo -3.29 0.00 0.00", "Mo -1.64 -2.86 0.00", "Se -3.29 1.90 1.64", "Se 0.00 -3.80 1.64", "Se 3.31 1.91 1.65"], "next_states_found": [{"higher_by_eV": {"HSE06": 0.08}, "net_spin_μB": 0, "structure": "One N lies 1.14 Å along the normal from a site of Mo, with 3 Se at 1.91 Å. From it, that site's other neighbours are 3 Se at 3.22 Å."}, {"higher_by_eV": {"HSE06": 0.15}, "net_spin_μB": 2, "structure": "One N lies 1.08 Å along the normal from a site of Mo, with 3 Se at 1.91 Å. From it, that site's other neighbours are 3 Se at 3.16 (×2) and 3.33 Å."}]}, {"charge": 0, "method": "HSE06", "net_spin_μB": 1, "structure": "One N lies 1.06 Å along the normal from a site of Mo, with 3 Se at 1.91 Å. From it, that site's other neighbours are 3 Se at 3.16 and 3.23 (×2) Å.", "largest_moments_μB": ["Se 0.38", "Se 0.38", "Se -0.38", "Mo 0.28", "Mo 0.28", "Mo -0.28", "Mo -0.27"], "Bader_charges_e": ["N -1.04"], "one_electron_levels_in_the_gap_eV": {"HSE06": ["0.31: up, filled, 59% on Mo, 40% on Se", "1.17: up, empty, 61% on Se, 38% on Mo", "0.15: down, filled, 61% on Mo, 37% on Se", "1.10: down, empty, 52% on Se, 46% on Mo", "1.18: down, empty, 60% on Se, 39% on Mo"], "r²SCAN+rVV10 with spin–orbit coupling": ["0.12: filled", "0.28: filled", "0.63 (×2): empty", "0.69: empty"]}, "nearest_atoms": ["N 0.00 0.00 1.08", "Se 0.00 1.81 1.67", "Se -1.58 -0.90 1.66", "Se 1.58 -0.89 1.66", "Se 0.00 1.77 -1.53", "Se 1.59 -0.90 -1.58", "Se -1.60 -0.91 -1.58", "Mo -1.66 2.84 0.00", "Mo 1.66 2.84 0.01", "Mo 1.65 -2.84 -0.02", "Mo -1.65 -2.84 -0.02", "Mo 3.31 0.03 0.00", "Mo -3.31 0.03 0.00", "Se 0.00 -3.78 1.62", "Se -3.30 1.91 1.65", "Se 3.31 1.92 1.66"], "next_states_found": [{"higher_by_eV": {"HSE06": 0.14}, "net_spin_μB": 3, "structure": "One N lies 1.01 Å along the normal from a site of Mo, with 3 Se at 1.91 Å. From it, that site's other neighbours are 3 Se at 3.19 Å."}, {"higher_by_eV": {"HSE06": 0.27}, "net_spin_μB": 1, "structure": "One N lies in the sheet's middle plane, in a hollow, with 2 Se at 1.90 Å and 2 Mo at 2.09 and 2.47 Å. A site of Mo is empty, and around it Se–Se is 2.94, 3.05, 3.24 (×2), 3.38 (×2), 3.40 (×2) and 3.46 Å, against 3.28 and 3.30 Å in the perfect sheet. Its moments are opposed (a broken-symmetry state), so this isn't a true gap between multiplets."}]}, {"charge": -1, "method": "HSE06", "net_spin_μB": 0, "structure": "One N lies 1.07 Å along the normal from a site of Mo, with 3 Se at 1.90 Å. From it, that site's other neighbours are 3 Se at 3.21 and 3.23 (×2) Å.", "largest_moments_μB": ["Se -0.42", "Mo 0.37", "Mo 0.37", "Mo -0.37", "Mo -0.37", "Se 0.23", "Se 0.22"], "Bader_charges_e": ["N -1.04"], "one_electron_levels_in_the_gap_eV": {"HSE06": ["0.27: up, filled, 56% on Mo, 41% on Se", "0.58: up, filled, 52% on Se, 47% on Mo", "1.36: up, empty, 59% on Se, 40% on Mo", "0.25: down, filled, 59% on Mo, 39% on Se", "0.60: down, filled, 56% on Se, 43% on Mo", "1.41: down, empty, 61% on Se, 39% on Mo"], "r²SCAN+rVV10 with spin–orbit coupling": ["0.03 (×2): filled", "0.28 (×2): filled", "0.38 (×2): filled", "0.92 (×2): empty", "1.42 (×2): empty"]}, "charge_correction_eV": 0.73, "nearest_atoms": ["N 0.00 0.00 1.08", "Se -0.03 1.81 1.65", "Se -1.58 -0.88 1.65", "Se 1.58 -0.91 1.66", "Se -1.59 -0.87 -1.59", "Se -0.05 1.82 -1.59", "Se 1.58 -0.91 -1.55", "Mo 1.61 2.86 -0.02", "Mo -1.67 -2.83 -0.02", "Mo -1.70 2.85 0.01", "Mo -3.32 0.05 0.01", "Mo 1.66 -2.86 -0.01", "Mo 3.31 -0.01 -0.01", "Se 3.26 1.90 1.62", "Se -0.02 -3.77 1.63", "Se -3.33 1.92 1.67"], "next_states_found": [{"higher_by_eV": {"HSE06": 0.0}, "net_spin_μB": 2, "structure": "One N lies 1.08 Å along the normal from a site of Mo, with 3 Se at 1.90 Å. From it, that site's other neighbours are 3 Se at 3.23 Å."}, {"higher_by_eV": {"HSE06": 0.06}, "net_spin_μB": 0, "structure": "One N lies 1.10 Å along the normal and 0.05 Å sideways from a site of Mo, with 3 Se at 1.90 Å. From it, that site's other neighbours are 3 Se at 3.11 and 3.29 (×2) Å."}]}, {"charge": -2, "method": "HSE06", "net_spin_μB": 1, "structure": "One N lies 1.06 Å along the normal from a site of Mo, with 3 Se at 1.90 Å. From it, that site's other neighbours are 3 Se at 3.19 (×2) and 3.36 Å.", "largest_moments_μB": ["Mo 0.38", "Mo 0.37", "Se 0.22", "Se 0.22", "Mo -0.20", "Mo -0.19", "Mo -0.06"], "Bader_charges_e": ["N -1.03"], "one_electron_levels_in_the_gap_eV": {"HSE06": ["0.33: up, filled, 52% on Mo, 45% on Se", "0.77: up, filled, 52% on Se, 47% on Mo", "0.92: up, filled, 57% on Se, 43% on Mo", "0.07: down, filled, 59% on Mo, 40% on Se", "0.61: down, filled, 51% on Se, 46% on Mo", "0.87: down, filled, 59% on Se, 40% on Mo", "1.62: down, empty, 57% on Se, 43% on Mo"], "r²SCAN+rVV10 with spin–orbit coupling": ["0.11 (×2): filled", "0.14: filled", "0.18: filled", "0.36: filled", "0.52 (×2): filled", "0.62: filled", "0.80: filled", "1.27: empty"]}, "charge_correction_eV": 2.94, "nearest_atoms": ["N 0.00 0.00 1.06", "Se 0.02 1.81 1.63", "Se 1.58 -0.89 1.64", "Se -1.58 -0.91 1.61", "Se 0.03 1.80 -1.57", "Se 1.58 -0.87 -1.57", "Se -1.69 -0.98 -1.67", "Mo 1.69 -2.82 -0.03", "Mo -1.60 2.88 -0.03", "Mo 3.32 0.06 0.01", "Mo 1.71 2.84 0.01", "Mo -3.32 -0.03 -0.04", "Mo -1.68 -2.87 -0.03", "Se -3.25 1.88 1.60", "Se 0.01 -3.76 1.61", "Se 3.33 1.92 1.68"], "next_states_found": [{"higher_by_eV": {"HSE06": 0.11}, "net_spin_μB": 1, "structure": "One N lies in the sheet's middle plane, in a hollow, with 2 Se at 1.89 Å and 2 Mo at 2.09 and 2.49 Å. A site of Mo is empty, and around it Se–Se is 2.93, 3.20 (×2), 3.27, 3.33 (×2), 3.46 (×2) and 3.50 Å, against 3.28 and 3.30 Å in the perfect sheet."}]}], "lowest_neutral_shapes_of_the_search": [{"method": "r²SCAN+rVV10, roughly, in the small cell", "above_the_lowest_eV": 0.0, "net_spin_μB": 1, "structure": "One N lies 1.08 Å along the normal from a site of Mo, with 3 Se at 1.93 Å. From it, that site's other neighbours are 3 Se at 3.21 (×2) and 3.31 Å."}, {"method": "r²SCAN+rVV10, roughly, in the small cell", "above_the_lowest_eV": 0.18, "net_spin_μB": 1, "structure": "One N lies in the sheet's middle plane, in a hollow, with 2 Se at 1.92 Å and 2 Mo at 2.12 and 2.51 Å. A site of Mo is empty, and around it Se–Se is 2.98, 3.12, 3.26 (×2), 3.39 (×4) and 3.44 Å, against 3.30 Å in the perfect sheet."}, {"method": "r²SCAN+rVV10, roughly, in the small cell", "above_the_lowest_eV": 0.46, "net_spin_μB": 1, "structure": "One N lies in the sheet's middle plane, in a hollow, with 2 Se at 1.94 Å and 2 Mo at 2.09 and 2.51 Å. A site of Mo is empty, and around it Se–Se is 2.34, 2.99, 3.10 (×2), 3.25 (×2), 3.46 (×2) and 3.47 Å, against 3.30 Å in the perfect sheet. Of the host's atoms, these have drawn together: Se–Se from 3.31 to 2.34 Å."}, {"method": "r²SCAN+rVV10, roughly, in the small cell", "above_the_lowest_eV": 0.51, "net_spin_μB": 1, "structure": "One N lies 0.55 Å along the normal and 1.00 Å sideways from a site of Mo, with 2 Se at 1.90 Å and 2 Mo at 2.50 and 2.61 Å. From it, that site's other neighbours are 4 Se at 2.75, 2.81, 3.19 and 3.68 Å."}], "run_times": ["r²SCAN+rVV10 single point in our DFT code (48 atoms): 16 s on 4 vCPUs (AMD EPYC).", "r²SCAN+rVV10 rough relaxations of the search, up to eight in turn, in our DFT code, 19 runs (48 atoms): 85 to 2,420 s each on 4 vCPUs (AMD EPYC 9755).", "relaxations with a learned potential, and not DFT (48 atoms): 5 s on one shared H100.", "r²SCAN+rVV10 single point in our DFT code, 6 runs (108 atoms): 47 to 460 s each on 16 vCPUs (AMD EPYC, AMD EPYC 9755).", "r²SCAN+rVV10 relaxation in our DFT code, 17 runs (108 atoms): 155 to 904 s each on 16 vCPUs (AMD EPYC 9755, Intel Xeon 6975P-C).", "HSE06 single point in our DFT code (108 atoms): 20 s on one H200.", "HSE06 relaxation in our DFT code, 13 runs (108 atoms): 16 to 85 s each on one H100.", "HSE06 search for a lower electronic state in our DFT code, 4 runs (108 atoms): 85 to 100 s each on one H100.", "r²SCAN+rVV10 search for a lower electronic state in our DFT code, 6 runs (108 atoms): 699 to 4,956 s each on 16 vCPUs (AMD EPYC 9755).", "screened hybrid single point in our DFT code (108 atoms): 43 s on one H200.", "screened hybrid single point with a search for a lower electronic state in our DFT code, 4 runs (108 atoms): 159 to 188 s each on one H100.", "rev-vdW-DF2 single point in our DFT code (108 atoms): 37 s on 16 vCPUs (AMD EPYC).", "rev-vdW-DF2 relaxation with a search for a lower electronic state in our DFT code, 4 runs (108 atoms): 190 to 555 s each on 16 vCPUs (AMD EPYC 9755).", "r²SCAN+rVV10 spin–orbit single point in our DFT code (108 atoms): 20 s on one H200.", "r²SCAN+rVV10 spin–orbit single point with a search for a lower electronic state in our DFT code, 4 runs (108 atoms): 25 to 83 s each on one H100."]}